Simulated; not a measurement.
{"series": "Added H atoms in amorphous In–Ga–Zn oxide (In:Ga:Zn = 3:1:1)", "what_changes": "the site", "about": "These values are gathered from the members' own records, and the series may have further members that aren't given here. A pair of members is compared in the methods that have both. The methods disagree on it if two put it in opposite orders, each by more than any stated margin, and it's otherwise too close to tell if one is within that margin. Signs are counted likewise. A percentage is null where the mean size is within the margin. Agreement between methods doesn't show that they're right.", "quantities": [{"quantity": "the level (+1/−1) from the conduction edge, in eV", "methods_and_checks": ["Plane-wave PAW DFT, in periodic amorphous cells of about 72 metal atoms that a learned potential quenched and r²SCAN relaxed. r²SCAN found the structures, and the hybrids are single points there. DD-PBE0 has 1/ε∞ of exact exchange, and HISS is a double range-separated hybrid. \"HSE06, relaxed\" is no single point, but has each structure converged again in HSE06. At each charge DFT relaxed starting structures about the site, and for a full shell that stayed there a learned potential proposed more. The lowest form at the site was taken, which needn't be the lowest in the cell. Where hops were searched, it then settled, step by step, into any lower minimum that it reaches with its electrons kept, either over less than 0.2 eV or, if that minimum is no hop away, by a way no higher than its lowest hop. Values are for the settled form unless they say otherwise. H was searched throughout one sphere, of radius 3.5 Å about an O, so its forms lie at different places. At +1 it's a hydroxyl. At −1 it was searched as H⁻ on metal, and separately as a hydroxyl beside two electrons that metals trap within 4.2 Å of the H, and a level takes the lower of those in each method unless it says otherwise. That second search mostly began by drawing two metals together as the O between them made way. It had no learned potential, hops or settling, so how fast its form arises is unknown, and charge 0 wasn't started from it. A formation energy has the Fermi level at the conduction edge, counts O from ½O₂ and H from ½H₂ at rest, and has Kumagai and Oba's correction for a charge's images. A level (q/q′) is the Fermi level at which those charges tie. Levels are counted from the same method's conduction edge in the perfect cell, with its atoms at rest, so a negative one is in the gap and a positive one in the band. A site that has no such form, as one that traps nothing, has no value. From each method's conduction edge, 29 levels lay on average 0.57 eV higher in r²SCAN than in the RPA with G₀W₀'s edge, and 0.40 higher in HSE06 (19 and 14% of G₀W₀'s gap). DD-PBE0's and HISS's differed from the RPA's by 2 and 5% of it (root mean squares), though their gaps are 17% wider. In a larger sample r²SCAN's offset from the RPA was about 60% greater in Ga₂O₃ than in In-rich films, and HSE06's 35% (from seven and eight levels), so both probably understate a fall in levels with Ga. Shallow forms may ionise in a larger cell, and are commonest in films with little Ga. We found no measured thermodynamic level or formation energy of this defect in an amorphous film, so those and their trends with composition are unchecked. r²SCAN and HSE06 make H a shallow donor in crystalline ZnO, In₂O₃ and β-Ga₂O₃, as H or muonium is observed to be, while DD-PBE0 and HISS put its (+1/−1) level 0.3 eV under β-Ga₂O₃'s conduction edge. In dense amorphous InGaZnO₄ each method makes the lowest H⁺ stabler than the lowest H⁻ up to the conduction edge, in all eight cells, and in HSE06 no neutral atom was stable at any of 58 sites, as measured carriers and muons imply. A hydroxyl beside two trapped electrons, which was searched after that check, is stabler than the cell's lowest H⁺ at the edge in one of them in DD-PBE0 and HISS, and in none in r²SCAN or HSE06. With no bar set, H⁻'s filled level there (at the 50 or so sites where it stood out from the valence band) was on average 27% shallower in HSE06 than a measured state that grows with H but may be OH's, and 3 to 6% deeper in HISS and DD-PBE0. Five of hydrogen's harmonic wavenumbers in crystalline ZnO and In₂O₃ were 5.3% from measured ones in r²SCAN (root mean square, with the stretches' anharmonicity taken out), which just misses our bar of 5%. HSE06's gap of amorphous InGaZnO₄ is 21% under measured ones, and DD-PBE0's and HISS's are 8 to 9% over."], "members": [{"member": "cell 1, site 112", "r²SCAN": 1.06, "HSE06": 0.92, "DD-PBE0": 0.58, "HSE06, relaxed": 0.9}, {"member": "cell 1, site 124", "note": "Its trapped form is shallow in r²SCAN.", "r²SCAN": 0.92, "HSE06": 0.75, "DD-PBE0": 0.42, "HISS": 0.45, "HSE06, relaxed": 0.72}, {"member": "cell 1, site 127", "r²SCAN": 0.67, "HSE06": 0.44, "DD-PBE0": 0.1, "HISS": 0.07, "HSE06, relaxed": 0.42}, {"member": "cell 1, site 95", "note": "Its trapped form is shallow in r²SCAN.", "r²SCAN": 1.18, "HSE06": 1.02, "DD-PBE0": 0.69, "HISS": 0.73, "HSE06, relaxed": 0.99}, {"member": "cell 2, site 106", "r²SCAN": 1.24, "HSE06": 1.12, "DD-PBE0": 0.79, "HISS": 0.82, "HSE06, relaxed": 1.07}, {"member": "cell 2, site 159", "note": "Its trapped form is shallow in r²SCAN.", "r²SCAN": 0.9, "HSE06": 0.81, "DD-PBE0": 0.5, "HISS": 0.61, "HSE06, relaxed": 0.75}, {"member": "cell 2, site 160", "note": "Its trapped form is shallow in r²SCAN.", "r²SCAN": 0.88, "HSE06": 0.77, "DD-PBE0": 0.47, "HSE06, relaxed": 0.68}, {"member": "cell 2, site 72", "r²SCAN": 1.23, "HSE06": 1.08, "DD-PBE0": 0.75, "HISS": 0.85, "HSE06, relaxed": 1.05}, {"member": "cell 3, site 118", "note": "Its trapped form is shallow in r²SCAN.", "r²SCAN": 1.29, "HSE06": 1.22, "DD-PBE0": 0.9, "HISS": 1.04, "HSE06, relaxed": 1.17}, {"member": "cell 3, site 136", "note": "Its trapped form is shallow in r²SCAN.", "r²SCAN": 1.03, "HSE06": 1.0, "HISS": 0.83, "HSE06, relaxed": 0.92}, {"member": "cell 3, site 154", "r²SCAN": 1.0, "HSE06": 0.9, "DD-PBE0": 0.57, "HISS": 0.63, "HSE06, relaxed": 0.85}, {"member": "cell 3, site 71", "note": "Its trapped form is shallow in r²SCAN.", "r²SCAN": 1.31, "HSE06": 1.23, "HISS": 1.01, "HSE06, relaxed": 1.16}, {"member": "cell 4, site 114", "r²SCAN": 0.99, "HSE06": 0.85, "DD-PBE0": 0.51, "HISS": 0.55, "HSE06, relaxed": 0.79}, {"member": "cell 4, site 144", "r²SCAN": 1.19, "HSE06": 1.09, "DD-PBE0": 0.75, "HISS": 0.77, "HSE06, relaxed": 1.04}, {"member": "cell 4, site 160", "note": "Its trapped form is shallow in r²SCAN.", "r²SCAN": 1.08, "HSE06": 0.88, "DD-PBE0": 0.55, "HISS": 0.62, "HSE06, relaxed": 0.82}, {"member": "cell 4, site 93", "note": "Its trapped form is shallow in r²SCAN.", "r²SCAN": 1.15, "HSE06": 0.89, "DD-PBE0": 0.55, "HISS": 0.55, "HSE06, relaxed": 0.83}, {"member": "cell 5, site 107", "r²SCAN": 0.88, "HSE06": 0.7, "DD-PBE0": 0.36, "HISS": 0.4, "HSE06, relaxed": 0.67}, {"member": "cell 5, site 117", "note": "Its trapped form is shallow in r²SCAN.", "r²SCAN": 1.0, "HSE06": 0.79, "DD-PBE0": 0.46, "HISS": 0.52, "HSE06, relaxed": 0.75}, {"member": "cell 5, site 126", "note": "Its trapped form is shallow in r²SCAN.", "r²SCAN": 1.09, "HSE06": 0.89, "DD-PBE0": 0.56, "HISS": 0.57, "HSE06, relaxed": 0.86}, {"member": "cell 5, site 99", "r²SCAN": 0.63, "HSE06": 0.44, "DD-PBE0": 0.09, "HISS": 0.07, "HSE06, relaxed": 0.4}, {"member": "cell 6, site 152", "note": "Its trapped form is shallow in r²SCAN.", "r²SCAN": 0.75, "HSE06": 0.6, "HSE06, relaxed": 0.55}, {"member": "cell 6, site 158", "r²SCAN": 0.77, "HISS": 0.29, "HSE06, relaxed": 0.55}, {"member": "cell 6, site 71", "note": "Its trapped form is shallow in r²SCAN.", "r²SCAN": 1.05, "HSE06": 0.85, "DD-PBE0": 0.52, "HISS": 0.6, "HSE06, relaxed": 0.83}, {"member": "cell 6, site 84", "note": "Its trapped form is shallow in r²SCAN.", "r²SCAN": 1.22, "HSE06": 1.02, "DD-PBE0": 0.67, "HISS": 0.53, "HSE06, relaxed": 0.99}, {"member": "cell 7, site 113", "r²SCAN": 1.04, "HSE06": 0.87, "DD-PBE0": 0.54, "HSE06, relaxed": 0.84}, {"member": "cell 7, site 115", "note": "Its trapped form is shallow in r²SCAN.", "r²SCAN": 0.94, "HSE06": 0.83, "DD-PBE0": 0.5, "HISS": 0.58, "HSE06, relaxed": 0.78}, {"member": "cell 7, site 124", "r²SCAN": 1.41, "HSE06": 1.33, "DD-PBE0": 0.99, "HISS": 0.99, "HSE06, relaxed": 1.29}, {"member": "cell 7, site 151", "note": "Its trapped form is shallow in r²SCAN.", "r²SCAN": 1.19, "HSE06": 1.06, "DD-PBE0": 0.73, "HISS": 0.78, "HSE06, relaxed": 1.01}, {"member": "cell 8, site 108", "note": "Its trapped form is shallow in r²SCAN.", "r²SCAN": 1.07, "DD-PBE0": 0.65, "HISS": 0.81, "HSE06, relaxed": 0.93}, {"member": "cell 8, site 110", "note": "Its trapped form is shallow in r²SCAN.", "r²SCAN": 0.99, "HSE06": 0.82, "DD-PBE0": 0.5, "HISS": 0.63, "HSE06, relaxed": 0.77}, {"member": "cell 8, site 123", "r²SCAN": 1.11, "HSE06": 0.94, "DD-PBE0": 0.6, "HISS": 0.65, "HSE06, relaxed": 0.9}, {"member": "cell 8, site 148", "r²SCAN": 1.42, "HSE06": 1.2, "DD-PBE0": 0.86, "HISS": 0.88, "HSE06, relaxed": 1.16}]}, {"quantity": "the level (+1/−1) from the conduction edge once each charge has made the most downhill of its lowest few hops, if any, in eV", "methods_and_checks": ["Plane-wave PAW DFT, in periodic amorphous cells of about 72 metal atoms that a learned potential quenched and r²SCAN relaxed. r²SCAN found the structures, and the hybrids are single points there. DD-PBE0 has 1/ε∞ of exact exchange, and HISS is a double range-separated hybrid. \"HSE06, relaxed\" is no single point, but has each structure converged again in HSE06. At each charge DFT relaxed starting structures about the site, and for a full shell that stayed there a learned potential proposed more. The lowest form at the site was taken, which needn't be the lowest in the cell. Where hops were searched, it then settled, step by step, into any lower minimum that it reaches with its electrons kept, either over less than 0.2 eV or, if that minimum is no hop away, by a way no higher than its lowest hop. Values are for the settled form unless they say otherwise. H was searched throughout one sphere, of radius 3.5 Å about an O, so its forms lie at different places. At +1 it's a hydroxyl. At −1 it was searched as H⁻ on metal, and separately as a hydroxyl beside two electrons that metals trap within 4.2 Å of the H, and a level takes the lower of those in each method unless it says otherwise. That second search mostly began by drawing two metals together as the O between them made way. It had no learned potential, hops or settling, so how fast its form arises is unknown, and charge 0 wasn't started from it. A formation energy has the Fermi level at the conduction edge, counts O from ½O₂ and H from ½H₂ at rest, and has Kumagai and Oba's correction for a charge's images. A level (q/q′) is the Fermi level at which those charges tie. Levels are counted from the same method's conduction edge in the perfect cell, with its atoms at rest, so a negative one is in the gap and a positive one in the band. A site that has no such form, as one that traps nothing, has no value. From each method's conduction edge, 29 levels lay on average 0.57 eV higher in r²SCAN than in the RPA with G₀W₀'s edge, and 0.40 higher in HSE06 (19 and 14% of G₀W₀'s gap). DD-PBE0's and HISS's differed from the RPA's by 2 and 5% of it (root mean squares), though their gaps are 17% wider. In a larger sample r²SCAN's offset from the RPA was about 60% greater in Ga₂O₃ than in In-rich films, and HSE06's 35% (from seven and eight levels), so both probably understate a fall in levels with Ga. Shallow forms may ionise in a larger cell, and are commonest in films with little Ga. We found no measured thermodynamic level or formation energy of this defect in an amorphous film, so those and their trends with composition are unchecked. r²SCAN and HSE06 make H a shallow donor in crystalline ZnO, In₂O₃ and β-Ga₂O₃, as H or muonium is observed to be, while DD-PBE0 and HISS put its (+1/−1) level 0.3 eV under β-Ga₂O₃'s conduction edge. In dense amorphous InGaZnO₄ each method makes the lowest H⁺ stabler than the lowest H⁻ up to the conduction edge, in all eight cells, and in HSE06 no neutral atom was stable at any of 58 sites, as measured carriers and muons imply. A hydroxyl beside two trapped electrons, which was searched after that check, is stabler than the cell's lowest H⁺ at the edge in one of them in DD-PBE0 and HISS, and in none in r²SCAN or HSE06. With no bar set, H⁻'s filled level there (at the 50 or so sites where it stood out from the valence band) was on average 27% shallower in HSE06 than a measured state that grows with H but may be OH's, and 3 to 6% deeper in HISS and DD-PBE0. Five of hydrogen's harmonic wavenumbers in crystalline ZnO and In₂O₃ were 5.3% from measured ones in r²SCAN (root mean square, with the stretches' anharmonicity taken out), which just misses our bar of 5%. HSE06's gap of amorphous InGaZnO₄ is 21% under measured ones, and DD-PBE0's and HISS's are 8 to 9% over."], "members": [{"member": "cell 1, site 112", "r²SCAN": 1.06, "HSE06": 0.92, "DD-PBE0": 0.58, "HSE06, relaxed": 0.9}, {"member": "cell 1, site 124", "note": "Its trapped form is shallow in r²SCAN.", "r²SCAN": 0.92, "HSE06": 0.75, "DD-PBE0": 0.42, "HISS": 0.45, "HSE06, relaxed": 0.72}, {"member": "cell 1, site 127", "r²SCAN": 0.78, "HSE06": 0.57, "DD-PBE0": 0.22, "HISS": 0.18, "HSE06, relaxed": 0.53}, {"member": "cell 1, site 95", "note": "Its trapped form is shallow in r²SCAN.", "r²SCAN": 1.18, "HSE06": 1.02, "DD-PBE0": 0.69, "HISS": 0.73, "HSE06, relaxed": 0.99}, {"member": "cell 2, site 106", "r²SCAN": 1.24, "HSE06": 1.12, "DD-PBE0": 0.79, "HISS": 0.82, "HSE06, relaxed": 1.07}, {"member": "cell 2, site 159", "note": "Its trapped form is shallow in r²SCAN.", "r²SCAN": 0.9, "HSE06": 0.81, "DD-PBE0": 0.5, "HISS": 0.61, "HSE06, relaxed": 0.75}, {"member": "cell 2, site 160", "note": "Its trapped form is shallow in r²SCAN.", "r²SCAN": 0.76, "HSE06": 0.63, "DD-PBE0": 0.32, "HISS": 0.4, "HSE06, relaxed": 0.55}, {"member": "cell 2, site 72", "r²SCAN": 1.23, "HSE06": 1.08, "DD-PBE0": 0.75, "HISS": 0.85, "HSE06, relaxed": 1.05}, {"member": "cell 3, site 118", "note": "Its trapped form is shallow in r²SCAN.", "r²SCAN": 1.29, "HSE06": 1.22, "DD-PBE0": 0.9, "HISS": 1.04, "HSE06, relaxed": 1.17}, {"member": "cell 3, site 136", "note": "Its trapped form is shallow in r²SCAN.", "r²SCAN": 1.03, "HSE06": 1.0, "HISS": 0.83, "HSE06, relaxed": 0.92}, {"member": "cell 3, site 154", "r²SCAN": 1.0, "HSE06": 0.9, "DD-PBE0": 0.57, "HISS": 0.63, "HSE06, relaxed": 0.85}, {"member": "cell 3, site 71", "note": "Its trapped form is shallow in r²SCAN.", "r²SCAN": 1.31, "HSE06": 1.23, "HISS": 1.01, "HSE06, relaxed": 1.16}, {"member": "cell 4, site 114", "r²SCAN": 0.99, "HSE06": 0.85, "DD-PBE0": 0.51, "HISS": 0.55, "HSE06, relaxed": 0.79}, {"member": "cell 4, site 144", "r²SCAN": 1.19, "HSE06": 1.09, "DD-PBE0": 0.75, "HISS": 0.77, "HSE06, relaxed": 1.04}, {"member": "cell 4, site 160", "note": "Its trapped form is shallow in r²SCAN.", "r²SCAN": 1.08, "HSE06": 0.88, "DD-PBE0": 0.55, "HISS": 0.62, "HSE06, relaxed": 0.82}, {"member": "cell 4, site 93", "note": "Its trapped form is shallow in r²SCAN.", "r²SCAN": 1.15, "HSE06": 0.89, "DD-PBE0": 0.55, "HISS": 0.55, "HSE06, relaxed": 0.83}, {"member": "cell 5, site 107", "r²SCAN": 0.88, "HSE06": 0.7, "DD-PBE0": 0.36, "HISS": 0.4, "HSE06, relaxed": 0.67}, {"member": "cell 5, site 117", "note": "Its trapped form is shallow in r²SCAN.", "r²SCAN": 1.0, "HSE06": 0.79, "DD-PBE0": 0.46, "HISS": 0.52, "HSE06, relaxed": 0.75}, {"member": "cell 5, site 126", "note": "Its trapped form is shallow in r²SCAN.", "r²SCAN": 1.14, "HSE06": 0.93, "HISS": 0.61, "HSE06, relaxed": 0.89}, {"member": "cell 5, site 99", "r²SCAN": 0.63, "HSE06": 0.44, "DD-PBE0": 0.09, "HISS": 0.07, "HSE06, relaxed": 0.4}, {"member": "cell 6, site 152", "note": "Its trapped form is shallow in r²SCAN.", "r²SCAN": 0.75, "HSE06": 0.6, "HSE06, relaxed": 0.55}, {"member": "cell 6, site 158", "r²SCAN": 0.77, "HISS": 0.29, "HSE06, relaxed": 0.55}, {"member": "cell 6, site 71", "note": "Its trapped form is shallow in r²SCAN.", "r²SCAN": 1.05, "HSE06": 0.85, "DD-PBE0": 0.52, "HISS": 0.6, "HSE06, relaxed": 0.83}, {"member": "cell 6, site 84", "note": "Its trapped form is shallow in r²SCAN.", "r²SCAN": 1.22, "HSE06": 1.02, "DD-PBE0": 0.67, "HISS": 0.53, "HSE06, relaxed": 0.99}, {"member": "cell 7, site 113", "r²SCAN": 1.04, "HSE06": 0.87, "DD-PBE0": 0.54, "HSE06, relaxed": 0.84}, {"member": "cell 7, site 115", "note": "Its trapped form is shallow in r²SCAN.", "r²SCAN": 0.94, "HSE06": 0.83, "DD-PBE0": 0.5, "HISS": 0.53, "HSE06, relaxed": 0.78}, {"member": "cell 7, site 124", "r²SCAN": 1.41, "HSE06": 1.33, "DD-PBE0": 0.99, "HISS": 0.99, "HSE06, relaxed": 1.29}, {"member": "cell 7, site 151", "note": "Its trapped form is shallow in r²SCAN.", "r²SCAN": 1.19, "HSE06": 1.06, "DD-PBE0": 0.73, "HISS": 0.78, "HSE06, relaxed": 1.01}, {"member": "cell 8, site 108", "note": "Its trapped form is shallow in r²SCAN.", "r²SCAN": 1.07, "DD-PBE0": 0.65, "HISS": 0.81, "HSE06, relaxed": 0.93}, {"member": "cell 8, site 110", "note": "Its trapped form is shallow in r²SCAN.", "r²SCAN": 0.99, "HSE06": 0.82, "DD-PBE0": 0.5, "HISS": 0.63, "HSE06, relaxed": 0.77}, {"member": "cell 8, site 123", "r²SCAN": 1.27, "HSE06": 1.09, "DD-PBE0": 0.76, "HISS": 0.8, "HSE06, relaxed": 1.05}, {"member": "cell 8, site 148", "r²SCAN": 1.42, "HSE06": 1.2, "DD-PBE0": 0.86, "HISS": 0.88, "HSE06, relaxed": 1.16}]}, {"quantity": "the formation energy at charge +1, in eV", "methods_and_checks": ["Plane-wave PAW DFT, in periodic amorphous cells of about 72 metal atoms that a learned potential quenched and r²SCAN relaxed. r²SCAN found the structures, and the hybrids are single points there. DD-PBE0 has 1/ε∞ of exact exchange, and HISS is a double range-separated hybrid. \"HSE06, relaxed\" is no single point, but has each structure converged again in HSE06. At each charge DFT relaxed starting structures about the site, and for a full shell that stayed there a learned potential proposed more. The lowest form at the site was taken, which needn't be the lowest in the cell. Where hops were searched, it then settled, step by step, into any lower minimum that it reaches with its electrons kept, either over less than 0.2 eV or, if that minimum is no hop away, by a way no higher than its lowest hop. Values are for the settled form unless they say otherwise. H was searched throughout one sphere, of radius 3.5 Å about an O, so its forms lie at different places. At +1 it's a hydroxyl. At −1 it was searched as H⁻ on metal, and separately as a hydroxyl beside two electrons that metals trap within 4.2 Å of the H, and a level takes the lower of those in each method unless it says otherwise. That second search mostly began by drawing two metals together as the O between them made way. It had no learned potential, hops or settling, so how fast its form arises is unknown, and charge 0 wasn't started from it. A formation energy has the Fermi level at the conduction edge, counts O from ½O₂ and H from ½H₂ at rest, and has Kumagai and Oba's correction for a charge's images. A level (q/q′) is the Fermi level at which those charges tie. Levels are counted from the same method's conduction edge in the perfect cell, with its atoms at rest, so a negative one is in the gap and a positive one in the band. A site that has no such form, as one that traps nothing, has no value. From each method's conduction edge, 29 levels lay on average 0.57 eV higher in r²SCAN than in the RPA with G₀W₀'s edge, and 0.40 higher in HSE06 (19 and 14% of G₀W₀'s gap). DD-PBE0's and HISS's differed from the RPA's by 2 and 5% of it (root mean squares), though their gaps are 17% wider. In a larger sample r²SCAN's offset from the RPA was about 60% greater in Ga₂O₃ than in In-rich films, and HSE06's 35% (from seven and eight levels), so both probably understate a fall in levels with Ga. Shallow forms may ionise in a larger cell, and are commonest in films with little Ga. We found no measured thermodynamic level or formation energy of this defect in an amorphous film, so those and their trends with composition are unchecked. r²SCAN and HSE06 make H a shallow donor in crystalline ZnO, In₂O₃ and β-Ga₂O₃, as H or muonium is observed to be, while DD-PBE0 and HISS put its (+1/−1) level 0.3 eV under β-Ga₂O₃'s conduction edge. In dense amorphous InGaZnO₄ each method makes the lowest H⁺ stabler than the lowest H⁻ up to the conduction edge, in all eight cells, and in HSE06 no neutral atom was stable at any of 58 sites, as measured carriers and muons imply. A hydroxyl beside two trapped electrons, which was searched after that check, is stabler than the cell's lowest H⁺ at the edge in one of them in DD-PBE0 and HISS, and in none in r²SCAN or HSE06. With no bar set, H⁻'s filled level there (at the 50 or so sites where it stood out from the valence band) was on average 27% shallower in HSE06 than a measured state that grows with H but may be OH's, and 3 to 6% deeper in HISS and DD-PBE0. Five of hydrogen's harmonic wavenumbers in crystalline ZnO and In₂O₃ were 5.3% from measured ones in r²SCAN (root mean square, with the stretches' anharmonicity taken out), which just misses our bar of 5%. HSE06's gap of amorphous InGaZnO₄ is 21% under measured ones, and DD-PBE0's and HISS's are 8 to 9% over."], "members": [{"member": "cell 1, site 112", "note": "Its own metals are In2.", "r²SCAN": -1.04, "HSE06": -0.89, "DD-PBE0": -0.56, "HISS": -0.54, "HSE06, relaxed": -0.86}, {"member": "cell 1, site 124", "note": "Its own metals are In2Zn.", "r²SCAN": -1.2, "HSE06": -1.08, "DD-PBE0": -0.75, "HISS": -0.8, "HSE06, relaxed": -1.04}, {"member": "cell 1, site 127", "note": "Its own metals are In3.", "r²SCAN": -0.55, "HSE06": -0.36, "DD-PBE0": -0.02, "HISS": -0.02, "HSE06, relaxed": -0.33}, {"member": "cell 1, site 95", "note": "Its own metals are InZn2.", "r²SCAN": -1.33, "HSE06": -1.24, "HISS": -1.05, "HSE06, relaxed": -1.2}, {"member": "cell 2, site 106", "note": "Its own metals are In3.", "r²SCAN": -0.92, "HSE06": -0.8, "DD-PBE0": -0.48, "HISS": -0.5, "HSE06, relaxed": -0.76}, {"member": "cell 2, site 159", "note": "Its own metals are In2Zn.", "r²SCAN": -1.04, "HSE06": -0.89, "DD-PBE0": -0.56, "HSE06, relaxed": -0.84}, {"member": "cell 2, site 160", "note": "Its own metals are In3.", "r²SCAN": -1.27, "HSE06": -1.08, "DD-PBE0": -0.75, "HISS": -0.66, "HSE06, relaxed": -1.03}, {"member": "cell 2, site 72", "note": "Its own metals are In3.", "r²SCAN": -0.98, "HSE06": -0.94, "DD-PBE0": -0.62, "HISS": -0.74, "HSE06, relaxed": -0.92}, {"member": "cell 3, site 118", "note": "Its own metals are In3Zn.", "r²SCAN": -1.38, "HSE06": -1.3, "DD-PBE0": -0.97, "HISS": -1.06, "HSE06, relaxed": -1.23}, {"member": "cell 3, site 136", "note": "Its own metals are In3.", "r²SCAN": -1.16, "HSE06": -0.99, "DD-PBE0": -0.65, "HISS": -0.61, "HSE06, relaxed": -0.92}, {"member": "cell 3, site 154", "note": "Its own metals are In3.", "r²SCAN": -1.13, "HSE06": -0.94, "DD-PBE0": -0.6, "HISS": -0.56, "HSE06, relaxed": -0.88}, {"member": "cell 3, site 71", "note": "Its own metals are InZn.", "r²SCAN": -1.18, "HSE06": -1.06, "DD-PBE0": -0.72, "HISS": -0.73, "HSE06, relaxed": -1.01}, {"member": "cell 4, site 114", "note": "Its own metals are In2Ga.", "r²SCAN": -0.94, "HSE06": -0.76, "DD-PBE0": -0.42, "HISS": -0.37, "HSE06, relaxed": -0.72}, {"member": "cell 4, site 144", "note": "Its own metals are InZn2.", "r²SCAN": -1.29, "HSE06": -1.19, "DD-PBE0": -0.86, "HSE06, relaxed": -1.14}, {"member": "cell 4, site 160", "note": "Its own metals are In2.", "r²SCAN": -0.97, "HSE06": -0.86, "DD-PBE0": -0.53, "HSE06, relaxed": -0.81}, {"member": "cell 4, site 93", "note": "Its own metals are In3.", "r²SCAN": -1.23, "HSE06": -1.1, "DD-PBE0": -0.76, "HISS": -0.76, "HSE06, relaxed": -1.05}, {"member": "cell 5, site 107", "note": "Its own metals are In2Zn.", "r²SCAN": -0.8, "HSE06": -0.69, "DD-PBE0": -0.35, "HISS": -0.39, "HSE06, relaxed": -0.7}, {"member": "cell 5, site 117", "note": "Its own metals are InZn.", "r²SCAN": -1.28, "HSE06": -1.14, "DD-PBE0": -0.81, "HISS": -0.82, "HSE06, relaxed": -1.11}, {"member": "cell 5, site 126", "note": "Its own metals are In3.", "r²SCAN": -0.93, "HSE06": -0.8, "DD-PBE0": -0.47, "HISS": -0.5, "HSE06, relaxed": -0.76}, {"member": "cell 5, site 99", "note": "Its own metals are In3.", "r²SCAN": -1.13, "HSE06": -0.94, "DD-PBE0": -0.6, "HISS": -0.55, "HSE06, relaxed": -0.92}, {"member": "cell 6, site 152", "note": "Its own metals are InZn2.", "r²SCAN": -0.9, "HSE06": -0.81, "DD-PBE0": -0.48, "HISS": -0.49, "HSE06, relaxed": -0.77}, {"member": "cell 6, site 158", "note": "Its own metals are In3.", "r²SCAN": -0.9, "HSE06": -0.68, "DD-PBE0": -0.34, "HISS": -0.24, "HSE06, relaxed": -0.65}, {"member": "cell 6, site 71", "note": "Its own metals are InGaZn.", "r²SCAN": -0.98, "HSE06": -0.89, "DD-PBE0": -0.56, "HSE06, relaxed": -0.87}, {"member": "cell 6, site 84", "note": "Its own metals are In3.", "r²SCAN": -0.94, "HSE06": -0.8, "DD-PBE0": -0.46, "HISS": -0.4, "HSE06, relaxed": -0.75}, {"member": "cell 7, site 113", "note": "Its own metals are In2Ga.", "r²SCAN": -1.28, "HSE06": -1.14, "DD-PBE0": -0.81, "HISS": -0.83, "HSE06, relaxed": -1.11}, {"member": "cell 7, site 115", "note": "Its own metals are In3.", "r²SCAN": -0.94, "HSE06": -0.88, "DD-PBE0": -0.55, "HISS": -0.62, "HSE06, relaxed": -0.84}, {"member": "cell 7, site 124", "note": "Its own metals are InGaZn.", "r²SCAN": -1.29, "HSE06": -1.19, "DD-PBE0": -0.86, "HISS": -0.84, "HSE06, relaxed": -1.15}, {"member": "cell 7, site 151", "note": "Its own metals are In3.", "r²SCAN": -1.3, "HSE06": -1.17, "DD-PBE0": -0.85, "HISS": -0.94, "HSE06, relaxed": -1.13}, {"member": "cell 8, site 108", "note": "Its own metals are In2Zn.", "r²SCAN": -1.17, "HSE06": -1.12, "DD-PBE0": -0.8, "HISS": -1.03, "HSE06, relaxed": -1.09}, {"member": "cell 8, site 110", "note": "Its own metals are In2Zn.", "r²SCAN": -1.13, "HSE06": -0.98, "DD-PBE0": -0.66, "HISS": -0.7, "HSE06, relaxed": -0.95}, {"member": "cell 8, site 123", "note": "Its own metals are In3.", "r²SCAN": -1.06, "HSE06": -0.95, "DD-PBE0": -0.62, "HISS": -0.66}, {"member": "cell 8, site 148", "note": "Its own metals are InGa2.", "r²SCAN": -1.69, "HSE06": -1.56, "DD-PBE0": -1.23, "HISS": -1.24, "HSE06, relaxed": -1.52}]}, {"quantity": "the formation energy at charge −1, in eV", "methods_and_checks": ["Plane-wave PAW DFT, in periodic amorphous cells of about 72 metal atoms that a learned potential quenched and r²SCAN relaxed. r²SCAN found the structures, and the hybrids are single points there. DD-PBE0 has 1/ε∞ of exact exchange, and HISS is a double range-separated hybrid. \"HSE06, relaxed\" is no single point, but has each structure converged again in HSE06. At each charge DFT relaxed starting structures about the site, and for a full shell that stayed there a learned potential proposed more. The lowest form at the site was taken, which needn't be the lowest in the cell. Where hops were searched, it then settled, step by step, into any lower minimum that it reaches with its electrons kept, either over less than 0.2 eV or, if that minimum is no hop away, by a way no higher than its lowest hop. Values are for the settled form unless they say otherwise. H was searched throughout one sphere, of radius 3.5 Å about an O, so its forms lie at different places. At +1 it's a hydroxyl. At −1 it was searched as H⁻ on metal, and separately as a hydroxyl beside two electrons that metals trap within 4.2 Å of the H, and a level takes the lower of those in each method unless it says otherwise. That second search mostly began by drawing two metals together as the O between them made way. It had no learned potential, hops or settling, so how fast its form arises is unknown, and charge 0 wasn't started from it. A formation energy has the Fermi level at the conduction edge, counts O from ½O₂ and H from ½H₂ at rest, and has Kumagai and Oba's correction for a charge's images. A level (q/q′) is the Fermi level at which those charges tie. Levels are counted from the same method's conduction edge in the perfect cell, with its atoms at rest, so a negative one is in the gap and a positive one in the band. A site that has no such form, as one that traps nothing, has no value. From each method's conduction edge, 29 levels lay on average 0.57 eV higher in r²SCAN than in the RPA with G₀W₀'s edge, and 0.40 higher in HSE06 (19 and 14% of G₀W₀'s gap). DD-PBE0's and HISS's differed from the RPA's by 2 and 5% of it (root mean squares), though their gaps are 17% wider. In a larger sample r²SCAN's offset from the RPA was about 60% greater in Ga₂O₃ than in In-rich films, and HSE06's 35% (from seven and eight levels), so both probably understate a fall in levels with Ga. Shallow forms may ionise in a larger cell, and are commonest in films with little Ga. We found no measured thermodynamic level or formation energy of this defect in an amorphous film, so those and their trends with composition are unchecked. r²SCAN and HSE06 make H a shallow donor in crystalline ZnO, In₂O₃ and β-Ga₂O₃, as H or muonium is observed to be, while DD-PBE0 and HISS put its (+1/−1) level 0.3 eV under β-Ga₂O₃'s conduction edge. In dense amorphous InGaZnO₄ each method makes the lowest H⁺ stabler than the lowest H⁻ up to the conduction edge, in all eight cells, and in HSE06 no neutral atom was stable at any of 58 sites, as measured carriers and muons imply. A hydroxyl beside two trapped electrons, which was searched after that check, is stabler than the cell's lowest H⁺ at the edge in one of them in DD-PBE0 and HISS, and in none in r²SCAN or HSE06. With no bar set, H⁻'s filled level there (at the 50 or so sites where it stood out from the valence band) was on average 27% shallower in HSE06 than a measured state that grows with H but may be OH's, and 3 to 6% deeper in HISS and DD-PBE0. Five of hydrogen's harmonic wavenumbers in crystalline ZnO and In₂O₃ were 5.3% from measured ones in r²SCAN (root mean square, with the stretches' anharmonicity taken out), which just misses our bar of 5%. HSE06's gap of amorphous InGaZnO₄ is 21% under measured ones, and DD-PBE0's and HISS's are 8 to 9% over."], "members": [{"member": "cell 1, site 112", "r²SCAN": 1.08, "DD-PBE0": 0.61, "HISS": 0.63, "HSE06, relaxed": 0.94}, {"member": "cell 1, site 124", "note": "Its trapped form is shallow in r²SCAN.", "r²SCAN": 0.65, "HSE06": 0.42, "DD-PBE0": 0.08, "HISS": 0.1, "HSE06, relaxed": 0.39}, {"member": "cell 1, site 127", "r²SCAN": 0.79, "HSE06": 0.53, "DD-PBE0": 0.18, "HISS": 0.12, "HSE06, relaxed": 0.51}, {"member": "cell 1, site 95", "note": "Its trapped form is shallow in r²SCAN.", "r²SCAN": 1.03, "HSE06": 0.81, "DD-PBE0": 0.46, "HISS": 0.41, "HSE06, relaxed": 0.78}, {"member": "cell 2, site 106", "r²SCAN": 1.56, "HSE06": 1.43, "DD-PBE0": 1.1, "HISS": 1.13, "HSE06, relaxed": 1.38}, {"member": "cell 2, site 159", "note": "Its trapped form is shallow in r²SCAN.", "r²SCAN": 0.76, "HSE06": 0.74, "DD-PBE0": 0.44, "HISS": 0.64, "HSE06, relaxed": 0.66}, {"member": "cell 2, site 160", "note": "Its trapped form is shallow in r²SCAN.", "r²SCAN": 0.49, "HSE06": 0.46, "DD-PBE0": 0.19, "HISS": 0.51, "HSE06, relaxed": 0.33}, {"member": "cell 2, site 72", "r²SCAN": 1.48, "HSE06": 1.21, "DD-PBE0": 0.89, "HISS": 0.95, "HSE06, relaxed": 1.17}, {"member": "cell 3, site 118", "note": "Its trapped form is shallow in r²SCAN.", "r²SCAN": 1.19, "HSE06": 1.15, "DD-PBE0": 0.82, "HISS": 1.01, "HSE06, relaxed": 1.1}, {"member": "cell 3, site 136", "note": "Its trapped form is shallow in r²SCAN.", "r²SCAN": 0.9, "HSE06": 1.0, "DD-PBE0": 0.77, "HISS": 1.06, "HSE06, relaxed": 0.92}, {"member": "cell 3, site 154", "r²SCAN": 0.87, "HSE06": 0.86, "DD-PBE0": 0.53, "HISS": 0.7, "HSE06, relaxed": 0.82}, {"member": "cell 3, site 71", "note": "Its trapped form is shallow in r²SCAN.", "r²SCAN": 1.44, "HSE06": 1.4, "DD-PBE0": 1.1, "HISS": 1.29, "HSE06, relaxed": 1.31}, {"member": "cell 4, site 114", "r²SCAN": 1.04, "HSE06": 0.94, "DD-PBE0": 0.6, "HISS": 0.74, "HSE06, relaxed": 0.87}, {"member": "cell 4, site 144", "r²SCAN": 1.08, "HSE06": 0.98, "DD-PBE0": 0.63, "HISS": 0.62, "HSE06, relaxed": 0.94}, {"member": "cell 4, site 160", "note": "Its trapped form is shallow in r²SCAN.", "r²SCAN": 1.19, "HSE06": 0.9, "DD-PBE0": 0.58, "HISS": 0.64, "HSE06, relaxed": 0.84}, {"member": "cell 4, site 93", "note": "Its trapped form is shallow in r²SCAN.", "r²SCAN": 1.07, "HSE06": 0.67, "DD-PBE0": 0.34, "HISS": 0.34, "HSE06, relaxed": 0.61}, {"member": "cell 5, site 107", "HSE06": 0.7, "DD-PBE0": 0.36, "HISS": 0.4, "HSE06, relaxed": 0.65}, {"member": "cell 5, site 117", "note": "Its trapped form is shallow in r²SCAN.", "r²SCAN": 0.72, "HSE06": 0.45, "DD-PBE0": 0.12, "HISS": 0.22, "HSE06, relaxed": 0.4}, {"member": "cell 5, site 126", "note": "Its trapped form is shallow in r²SCAN.", "r²SCAN": 1.25, "HSE06": 0.99, "DD-PBE0": 0.65, "HISS": 0.65, "HSE06, relaxed": 0.95}, {"member": "cell 5, site 99", "r²SCAN": 0.12, "HSE06": -0.07, "DD-PBE0": -0.42, "HISS": -0.4, "HSE06, relaxed": -0.12}, {"member": "cell 6, site 152", "note": "Its trapped form is shallow in r²SCAN.", "HSE06": 0.39, "DD-PBE0": 0.06, "HISS": 0.13, "HSE06, relaxed": 0.33}, {"member": "cell 6, site 158", "r²SCAN": 0.63, "HSE06": 0.5, "DD-PBE0": 0.17, "HISS": 0.35, "HSE06, relaxed": 0.45}, {"member": "cell 6, site 71", "note": "Its trapped form is shallow in r²SCAN.", "r²SCAN": 1.12, "HSE06": 0.81, "DD-PBE0": 0.49, "HISS": 0.6, "HSE06, relaxed": 0.8}, {"member": "cell 6, site 84", "note": "Its trapped form is shallow in r²SCAN.", "r²SCAN": 1.49, "HSE06": 1.25, "DD-PBE0": 0.89, "HISS": 0.67, "HSE06, relaxed": 1.24}, {"member": "cell 7, site 113", "r²SCAN": 0.81, "HSE06": 0.6, "HISS": 0.34, "HSE06, relaxed": 0.58}, {"member": "cell 7, site 115", "note": "Its trapped form is shallow in r²SCAN.", "r²SCAN": 0.95, "HSE06": 0.78, "DD-PBE0": 0.46, "HISS": 0.54}, {"member": "cell 7, site 124", "r²SCAN": 1.53, "HSE06": 1.47, "DD-PBE0": 1.13, "HISS": 1.14, "HSE06, relaxed": 1.43}, {"member": "cell 7, site 151", "note": "Its trapped form is shallow in r²SCAN.", "r²SCAN": 1.08, "HSE06": 0.95, "DD-PBE0": 0.61, "HISS": 0.63, "HSE06, relaxed": 0.89}, {"member": "cell 8, site 108", "note": "Its trapped form is shallow in r²SCAN.", "r²SCAN": 0.97, "HSE06": 0.81, "DD-PBE0": 0.49, "HISS": 0.6, "HSE06, relaxed": 0.77}, {"member": "cell 8, site 110", "note": "Its trapped form is shallow in r²SCAN.", "r²SCAN": 0.86, "HSE06": 0.66, "DD-PBE0": 0.35, "HISS": 0.56}, {"member": "cell 8, site 123", "r²SCAN": 1.15, "HSE06": 0.93, "DD-PBE0": 0.58, "HISS": 0.64, "HSE06, relaxed": 0.88}, {"member": "cell 8, site 148", "r²SCAN": 1.16, "HSE06": 0.83, "DD-PBE0": 0.49, "HISS": 0.53, "HSE06, relaxed": 0.79}]}, {"quantity": "the level (+1/−1) from the conduction edge with H⁻ alone at −1, in eV", "methods_and_checks": ["Plane-wave PAW DFT, in periodic amorphous cells of about 72 metal atoms that a learned potential quenched and r²SCAN relaxed. r²SCAN found the structures, and the hybrids are single points there. DD-PBE0 has 1/ε∞ of exact exchange, and HISS is a double range-separated hybrid. \"HSE06, relaxed\" is no single point, but has each structure converged again in HSE06. At each charge DFT relaxed starting structures about the site, and for a full shell that stayed there a learned potential proposed more. The lowest form at the site was taken, which needn't be the lowest in the cell. Where hops were searched, it then settled, step by step, into any lower minimum that it reaches with its electrons kept, either over less than 0.2 eV or, if that minimum is no hop away, by a way no higher than its lowest hop. Values are for the settled form unless they say otherwise. H was searched throughout one sphere, of radius 3.5 Å about an O, so its forms lie at different places. At +1 it's a hydroxyl. At −1 it was searched as H⁻ on metal, and separately as a hydroxyl beside two electrons that metals trap within 4.2 Å of the H, and a level takes the lower of those in each method unless it says otherwise. That second search mostly began by drawing two metals together as the O between them made way. It had no learned potential, hops or settling, so how fast its form arises is unknown, and charge 0 wasn't started from it. A formation energy has the Fermi level at the conduction edge, counts O from ½O₂ and H from ½H₂ at rest, and has Kumagai and Oba's correction for a charge's images. A level (q/q′) is the Fermi level at which those charges tie. Levels are counted from the same method's conduction edge in the perfect cell, with its atoms at rest, so a negative one is in the gap and a positive one in the band. A site that has no such form, as one that traps nothing, has no value. From each method's conduction edge, 29 levels lay on average 0.57 eV higher in r²SCAN than in the RPA with G₀W₀'s edge, and 0.40 higher in HSE06 (19 and 14% of G₀W₀'s gap). DD-PBE0's and HISS's differed from the RPA's by 2 and 5% of it (root mean squares), though their gaps are 17% wider. In a larger sample r²SCAN's offset from the RPA was about 60% greater in Ga₂O₃ than in In-rich films, and HSE06's 35% (from seven and eight levels), so both probably understate a fall in levels with Ga. Shallow forms may ionise in a larger cell, and are commonest in films with little Ga. We found no measured thermodynamic level or formation energy of this defect in an amorphous film, so those and their trends with composition are unchecked. r²SCAN and HSE06 make H a shallow donor in crystalline ZnO, In₂O₃ and β-Ga₂O₃, as H or muonium is observed to be, while DD-PBE0 and HISS put its (+1/−1) level 0.3 eV under β-Ga₂O₃'s conduction edge. In dense amorphous InGaZnO₄ each method makes the lowest H⁺ stabler than the lowest H⁻ up to the conduction edge, in all eight cells, and in HSE06 no neutral atom was stable at any of 58 sites, as measured carriers and muons imply. A hydroxyl beside two trapped electrons, which was searched after that check, is stabler than the cell's lowest H⁺ at the edge in one of them in DD-PBE0 and HISS, and in none in r²SCAN or HSE06. With no bar set, H⁻'s filled level there (at the 50 or so sites where it stood out from the valence band) was on average 27% shallower in HSE06 than a measured state that grows with H but may be OH's, and 3 to 6% deeper in HISS and DD-PBE0. Five of hydrogen's harmonic wavenumbers in crystalline ZnO and In₂O₃ were 5.3% from measured ones in r²SCAN (root mean square, with the stretches' anharmonicity taken out), which just misses our bar of 5%. HSE06's gap of amorphous InGaZnO₄ is 21% under measured ones, and DD-PBE0's and HISS's are 8 to 9% over."], "members": [{"member": "cell 1, site 112", "r²SCAN": 1.06, "HSE06": 0.92, "DD-PBE0": 0.58, "HSE06, relaxed": 0.9}, {"member": "cell 1, site 124", "r²SCAN": 1.25, "HSE06": 1.12, "DD-PBE0": 0.78, "HISS": 0.79, "HSE06, relaxed": 1.08}, {"member": "cell 1, site 127", "r²SCAN": 0.89, "HSE06": 0.67, "DD-PBE0": 0.32, "HISS": 0.23, "HSE06, relaxed": 0.64}, {"member": "cell 1, site 95", "r²SCAN": 1.43, "HSE06": 1.29, "DD-PBE0": 0.95, "HSE06, relaxed": 1.25}, {"member": "cell 2, site 106", "r²SCAN": 1.24, "HSE06": 1.12, "DD-PBE0": 0.79, "HISS": 0.82, "HSE06, relaxed": 1.07}, {"member": "cell 2, site 159", "r²SCAN": 1.33, "HSE06": 1.17, "DD-PBE0": 0.83, "HISS": 0.78, "HSE06, relaxed": 1.13}, {"member": "cell 2, site 160", "r²SCAN": 1.17, "HSE06": 1.06, "DD-PBE0": 0.72, "HISS": 0.73, "HSE06, relaxed": 1.01}, {"member": "cell 2, site 72", "r²SCAN": 1.37, "HSE06": 1.31, "DD-PBE0": 0.97, "HISS": 1.03, "HSE06, relaxed": 1.27}, {"member": "cell 3, site 118", "r²SCAN": 1.56, "HSE06": 1.44, "DD-PBE0": 1.1, "HISS": 1.11, "HSE06, relaxed": 1.39}, {"member": "cell 3, site 136", "r²SCAN": 1.39, "HSE06": 1.22, "DD-PBE0": 0.88, "HISS": 0.83, "HSE06, relaxed": 1.16}, {"member": "cell 3, site 154", "r²SCAN": 1.38, "HSE06": 1.21, "DD-PBE0": 0.87, "HISS": 0.86, "HSE06, relaxed": 1.16}, {"member": "cell 3, site 71", "r²SCAN": 1.44, "HSE06": 1.33, "DD-PBE0": 0.99, "HISS": 1.01, "HSE06, relaxed": 1.28}, {"member": "cell 4, site 114", "r²SCAN": 1.25, "HSE06": 1.09, "DD-PBE0": 0.75, "HSE06, relaxed": 1.04}, {"member": "cell 4, site 144", "r²SCAN": 1.19, "HSE06": 1.09, "DD-PBE0": 0.75, "HISS": 0.77, "HSE06, relaxed": 1.04}, {"member": "cell 4, site 160", "r²SCAN": 1.34, "HSE06": 1.24, "DD-PBE0": 0.9, "HISS": 0.94, "HSE06, relaxed": 1.17}, {"member": "cell 4, site 93", "r²SCAN": 1.43, "HSE06": 1.28, "DD-PBE0": 0.94, "HISS": 0.9, "HSE06, relaxed": 1.23}, {"member": "cell 5, site 107", "r²SCAN": 1.01, "HSE06": 0.92, "DD-PBE0": 0.58}, {"member": "cell 5, site 117", "r²SCAN": 1.3, "HSE06": 1.11, "DD-PBE0": 0.77, "HISS": 0.7, "HSE06, relaxed": 1.08}, {"member": "cell 5, site 126", "r²SCAN": 1.34, "HSE06": 1.25, "HISS": 0.98, "HSE06, relaxed": 1.21}, {"member": "cell 5, site 99", "r²SCAN": 1.02, "HSE06": 0.88, "DD-PBE0": 0.53, "HISS": 0.51, "HSE06, relaxed": 0.85}, {"member": "cell 6, site 152", "r²SCAN": 1.05, "HSE06": 0.95, "DD-PBE0": 0.61, "HISS": 0.6}, {"member": "cell 6, site 158", "r²SCAN": 1.13, "HSE06": 0.92, "DD-PBE0": 0.57, "HISS": 0.46, "HSE06, relaxed": 0.89}, {"member": "cell 6, site 71", "r²SCAN": 1.43, "HSE06": 1.24, "DD-PBE0": 0.89, "HISS": 0.82, "HSE06, relaxed": 1.21}, {"member": "cell 6, site 84", "r²SCAN": 1.24, "HSE06": 1.02, "DD-PBE0": 0.67, "HISS": 0.53, "HSE06, relaxed": 0.99}, {"member": "cell 7, site 113", "r²SCAN": 1.31, "HSE06": 1.17, "DD-PBE0": 0.83, "HISS": 0.81, "HSE06, relaxed": 1.15}, {"member": "cell 7, site 115", "r²SCAN": 1.22, "HSE06": 1.17, "DD-PBE0": 0.83, "HISS": 0.88}, {"member": "cell 7, site 124", "r²SCAN": 1.41, "HSE06": 1.33, "DD-PBE0": 0.99, "HISS": 0.99, "HSE06, relaxed": 1.29}, {"member": "cell 7, site 151", "r²SCAN": 1.39, "HSE06": 1.25, "HSE06, relaxed": 1.2}, {"member": "cell 8, site 108", "r²SCAN": 1.38, "HSE06": 1.3, "DD-PBE0": 0.97, "HISS": 1.06, "HSE06, relaxed": 1.27}, {"member": "cell 8, site 110", "r²SCAN": 1.42, "HSE06": 1.31, "DD-PBE0": 0.98, "HISS": 1.0, "HSE06, relaxed": 1.28}, {"member": "cell 8, site 123", "r²SCAN": 1.33, "HSE06": 1.21, "DD-PBE0": 0.87, "HISS": 0.87, "HSE06, relaxed": 1.16}, {"member": "cell 8, site 148", "r²SCAN": 1.72, "HSE06": 1.6, "DD-PBE0": 1.26, "HISS": 1.27}]}, {"quantity": "the formation energy at charge −1 with H⁻ alone, in eV", "methods_and_checks": ["Plane-wave PAW DFT, in periodic amorphous cells of about 72 metal atoms that a learned potential quenched and r²SCAN relaxed. r²SCAN found the structures, and the hybrids are single points there. DD-PBE0 has 1/ε∞ of exact exchange, and HISS is a double range-separated hybrid. \"HSE06, relaxed\" is no single point, but has each structure converged again in HSE06. At each charge DFT relaxed starting structures about the site, and for a full shell that stayed there a learned potential proposed more. The lowest form at the site was taken, which needn't be the lowest in the cell. Where hops were searched, it then settled, step by step, into any lower minimum that it reaches with its electrons kept, either over less than 0.2 eV or, if that minimum is no hop away, by a way no higher than its lowest hop. Values are for the settled form unless they say otherwise. H was searched throughout one sphere, of radius 3.5 Å about an O, so its forms lie at different places. At +1 it's a hydroxyl. At −1 it was searched as H⁻ on metal, and separately as a hydroxyl beside two electrons that metals trap within 4.2 Å of the H, and a level takes the lower of those in each method unless it says otherwise. That second search mostly began by drawing two metals together as the O between them made way. It had no learned potential, hops or settling, so how fast its form arises is unknown, and charge 0 wasn't started from it. A formation energy has the Fermi level at the conduction edge, counts O from ½O₂ and H from ½H₂ at rest, and has Kumagai and Oba's correction for a charge's images. A level (q/q′) is the Fermi level at which those charges tie. Levels are counted from the same method's conduction edge in the perfect cell, with its atoms at rest, so a negative one is in the gap and a positive one in the band. A site that has no such form, as one that traps nothing, has no value. From each method's conduction edge, 29 levels lay on average 0.57 eV higher in r²SCAN than in the RPA with G₀W₀'s edge, and 0.40 higher in HSE06 (19 and 14% of G₀W₀'s gap). DD-PBE0's and HISS's differed from the RPA's by 2 and 5% of it (root mean squares), though their gaps are 17% wider. In a larger sample r²SCAN's offset from the RPA was about 60% greater in Ga₂O₃ than in In-rich films, and HSE06's 35% (from seven and eight levels), so both probably understate a fall in levels with Ga. Shallow forms may ionise in a larger cell, and are commonest in films with little Ga. We found no measured thermodynamic level or formation energy of this defect in an amorphous film, so those and their trends with composition are unchecked. r²SCAN and HSE06 make H a shallow donor in crystalline ZnO, In₂O₃ and β-Ga₂O₃, as H or muonium is observed to be, while DD-PBE0 and HISS put its (+1/−1) level 0.3 eV under β-Ga₂O₃'s conduction edge. In dense amorphous InGaZnO₄ each method makes the lowest H⁺ stabler than the lowest H⁻ up to the conduction edge, in all eight cells, and in HSE06 no neutral atom was stable at any of 58 sites, as measured carriers and muons imply. A hydroxyl beside two trapped electrons, which was searched after that check, is stabler than the cell's lowest H⁺ at the edge in one of them in DD-PBE0 and HISS, and in none in r²SCAN or HSE06. With no bar set, H⁻'s filled level there (at the 50 or so sites where it stood out from the valence band) was on average 27% shallower in HSE06 than a measured state that grows with H but may be OH's, and 3 to 6% deeper in HISS and DD-PBE0. Five of hydrogen's harmonic wavenumbers in crystalline ZnO and In₂O₃ were 5.3% from measured ones in r²SCAN (root mean square, with the stretches' anharmonicity taken out), which just misses our bar of 5%. HSE06's gap of amorphous InGaZnO₄ is 21% under measured ones, and DD-PBE0's and HISS's are 8 to 9% over."], "members": [{"member": "cell 1, site 112", "note": "Its own metals are In2.", "r²SCAN": 1.08, "DD-PBE0": 0.61, "HISS": 0.63, "HSE06, relaxed": 0.94}, {"member": "cell 1, site 124", "note": "Its own metals are In2.", "r²SCAN": 1.3, "HSE06": 1.16, "DD-PBE0": 0.81, "HISS": 0.78, "HSE06, relaxed": 1.13}, {"member": "cell 1, site 127", "note": "Its own metals are In2.", "r²SCAN": 1.24, "HSE06": 0.99, "DD-PBE0": 0.62, "HISS": 0.44}, {"member": "cell 1, site 95", "note": "Its own metals are InZn.", "r²SCAN": 1.53, "HSE06": 1.34, "DD-PBE0": 0.99, "HISS": 0.88, "HSE06, relaxed": 1.31}, {"member": "cell 2, site 106", "note": "Its own metals are In2.", "r²SCAN": 1.56, "HSE06": 1.43, "DD-PBE0": 1.1, "HISS": 1.13, "HSE06, relaxed": 1.38}, {"member": "cell 2, site 159", "note": "Its own metals are Zn2.", "r²SCAN": 1.62, "HSE06": 1.46, "DD-PBE0": 1.1, "HISS": 0.98, "HSE06, relaxed": 1.41}, {"member": "cell 2, site 160", "note": "Its own metals are In2.", "r²SCAN": 1.07, "HSE06": 1.03, "DD-PBE0": 0.7, "HISS": 0.8, "HSE06, relaxed": 0.99}, {"member": "cell 2, site 72", "note": "Its own metals are InZn.", "r²SCAN": 1.75, "HSE06": 1.67, "DD-PBE0": 1.32, "HISS": 1.31, "HSE06, relaxed": 1.62}, {"member": "cell 3, site 118", "note": "Its own metals are InZn.", "r²SCAN": 1.74, "HSE06": 1.58, "DD-PBE0": 1.23, "HISS": 1.16, "HSE06, relaxed": 1.54}, {"member": "cell 3, site 136", "note": "Its own metals are In2.", "r²SCAN": 1.62, "HSE06": 1.46, "DD-PBE0": 1.11, "HISS": 1.06, "HSE06, relaxed": 1.4}, {"member": "cell 3, site 154", "note": "Its own metals are In2.", "r²SCAN": 1.62, "HSE06": 1.49, "DD-PBE0": 1.14, "HISS": 1.16, "HSE06, relaxed": 1.43}, {"member": "cell 3, site 71", "note": "Its own metals are InGa.", "r²SCAN": 1.7, "HSE06": 1.6, "DD-PBE0": 1.26, "HISS": 1.29, "HSE06, relaxed": 1.56}, {"member": "cell 4, site 114", "note": "Its own metals are InZn.", "r²SCAN": 1.56, "HSE06": 1.42, "DD-PBE0": 1.07, "HISS": 1.06, "HSE06, relaxed": 1.36}, {"member": "cell 4, site 144", "note": "Its own metals are InGa.", "r²SCAN": 1.08, "HSE06": 0.98, "DD-PBE0": 0.63, "HISS": 0.62, "HSE06, relaxed": 0.94}, {"member": "cell 4, site 160", "note": "Its own metals are InGa.", "r²SCAN": 1.72, "HSE06": 1.62, "DD-PBE0": 1.28, "HISS": 1.28, "HSE06, relaxed": 1.54}, {"member": "cell 4, site 93", "note": "Its own metals are Ga2.", "r²SCAN": 1.62, "HSE06": 1.47, "DD-PBE0": 1.12, "HISS": 1.03, "HSE06, relaxed": 1.41}, {"member": "cell 5, site 107", "note": "Its own metals are InZn.", "r²SCAN": 1.22, "HSE06": 1.16, "DD-PBE0": 0.81, "HISS": 0.78, "HSE06, relaxed": 1.13}, {"member": "cell 5, site 117", "note": "Its own metals are InZn.", "r²SCAN": 1.32, "HSE06": 1.08, "DD-PBE0": 0.73, "HISS": 0.57, "HSE06, relaxed": 1.04}, {"member": "cell 5, site 126", "note": "Its own metals are In2.", "r²SCAN": 1.76, "HSE06": 1.7, "DD-PBE0": 1.36, "HISS": 1.47, "HSE06, relaxed": 1.66}, {"member": "cell 5, site 99", "note": "Its own metals are In2.", "HSE06": 0.81, "DD-PBE0": 0.46, "HISS": 0.47, "HSE06, relaxed": 0.77}, {"member": "cell 6, site 152", "note": "Its own metals are In2Zn.", "r²SCAN": 1.2, "HSE06": 1.1, "DD-PBE0": 0.74, "HISS": 0.7, "HSE06, relaxed": 1.06}, {"member": "cell 6, site 158", "note": "Its own metals are In2.", "r²SCAN": 1.36, "HSE06": 1.16, "DD-PBE0": 0.8, "HISS": 0.68, "HSE06, relaxed": 1.13}, {"member": "cell 6, site 71", "note": "Its own metals are In2Zn.", "r²SCAN": 1.88, "HSE06": 1.58, "DD-PBE0": 1.22, "HISS": 1.05, "HSE06, relaxed": 1.55}, {"member": "cell 6, site 84", "note": "Its own metals are In.", "r²SCAN": 1.54, "HSE06": 1.25, "DD-PBE0": 0.89, "HISS": 0.67, "HSE06, relaxed": 1.24}, {"member": "cell 7, site 113", "note": "Its own metals are In2.", "r²SCAN": 1.34, "HSE06": 1.2, "DD-PBE0": 0.85, "HISS": 0.79, "HSE06, relaxed": 1.18}, {"member": "cell 7, site 115", "note": "Its own metals are InGa.", "r²SCAN": 1.49, "HSE06": 1.45, "DD-PBE0": 1.11, "HISS": 1.14}, {"member": "cell 7, site 124", "note": "Its own metals are GaZn.", "r²SCAN": 1.53, "HSE06": 1.47, "DD-PBE0": 1.13, "HISS": 1.14, "HSE06, relaxed": 1.43}, {"member": "cell 7, site 151", "note": "Its own metals are In2.", "r²SCAN": 1.48, "HSE06": 1.32, "DD-PBE0": 0.97, "HISS": 0.88, "HSE06, relaxed": 1.28}, {"member": "cell 8, site 108", "note": "Its own metals are In2.", "r²SCAN": 1.59, "HSE06": 1.48, "DD-PBE0": 1.14, "HISS": 1.1, "HSE06, relaxed": 1.46}, {"member": "cell 8, site 110", "note": "Its own metals are InZn.", "r²SCAN": 1.71, "HSE06": 1.64, "DD-PBE0": 1.29, "HISS": 1.29, "HSE06, relaxed": 1.61}, {"member": "cell 8, site 123", "note": "Its own metals are InGa.", "r²SCAN": 1.59, "HSE06": 1.46, "DD-PBE0": 1.12, "HISS": 1.09, "HSE06, relaxed": 1.41}, {"member": "cell 8, site 148", "note": "Its own metals are In2.", "r²SCAN": 1.75, "HSE06": 1.64, "DD-PBE0": 1.29, "HISS": 1.31}]}, {"quantity": "the energy at charge −1 of the hydroxyl beside trapped electrons, over H⁻'s, in eV", "methods_and_checks": ["Plane-wave PAW DFT, in periodic amorphous cells of about 72 metal atoms that a learned potential quenched and r²SCAN relaxed. r²SCAN found the structures, and the hybrids are single points there. DD-PBE0 has 1/ε∞ of exact exchange, and HISS is a double range-separated hybrid. \"HSE06, relaxed\" is no single point, but has each structure converged again in HSE06. At each charge DFT relaxed starting structures about the site, and for a full shell that stayed there a learned potential proposed more. The lowest form at the site was taken, which needn't be the lowest in the cell. Where hops were searched, it then settled, step by step, into any lower minimum that it reaches with its electrons kept, either over less than 0.2 eV or, if that minimum is no hop away, by a way no higher than its lowest hop. Values are for the settled form unless they say otherwise. H was searched throughout one sphere, of radius 3.5 Å about an O, so its forms lie at different places. At +1 it's a hydroxyl. At −1 it was searched as H⁻ on metal, and separately as a hydroxyl beside two electrons that metals trap within 4.2 Å of the H, and a level takes the lower of those in each method unless it says otherwise. That second search mostly began by drawing two metals together as the O between them made way. It had no learned potential, hops or settling, so how fast its form arises is unknown, and charge 0 wasn't started from it. A formation energy has the Fermi level at the conduction edge, counts O from ½O₂ and H from ½H₂ at rest, and has Kumagai and Oba's correction for a charge's images. A level (q/q′) is the Fermi level at which those charges tie. Levels are counted from the same method's conduction edge in the perfect cell, with its atoms at rest, so a negative one is in the gap and a positive one in the band. A site that has no such form, as one that traps nothing, has no value. From each method's conduction edge, 29 levels lay on average 0.57 eV higher in r²SCAN than in the RPA with G₀W₀'s edge, and 0.40 higher in HSE06 (19 and 14% of G₀W₀'s gap). DD-PBE0's and HISS's differed from the RPA's by 2 and 5% of it (root mean squares), though their gaps are 17% wider. In a larger sample r²SCAN's offset from the RPA was about 60% greater in Ga₂O₃ than in In-rich films, and HSE06's 35% (from seven and eight levels), so both probably understate a fall in levels with Ga. Shallow forms may ionise in a larger cell, and are commonest in films with little Ga. We found no measured thermodynamic level or formation energy of this defect in an amorphous film, so those and their trends with composition are unchecked. r²SCAN and HSE06 make H a shallow donor in crystalline ZnO, In₂O₃ and β-Ga₂O₃, as H or muonium is observed to be, while DD-PBE0 and HISS put its (+1/−1) level 0.3 eV under β-Ga₂O₃'s conduction edge. In dense amorphous InGaZnO₄ each method makes the lowest H⁺ stabler than the lowest H⁻ up to the conduction edge, in all eight cells, and in HSE06 no neutral atom was stable at any of 58 sites, as measured carriers and muons imply. A hydroxyl beside two trapped electrons, which was searched after that check, is stabler than the cell's lowest H⁺ at the edge in one of them in DD-PBE0 and HISS, and in none in r²SCAN or HSE06. With no bar set, H⁻'s filled level there (at the 50 or so sites where it stood out from the valence band) was on average 27% shallower in HSE06 than a measured state that grows with H but may be OH's, and 3 to 6% deeper in HISS and DD-PBE0. Five of hydrogen's harmonic wavenumbers in crystalline ZnO and In₂O₃ were 5.3% from measured ones in r²SCAN (root mean square, with the stretches' anharmonicity taken out), which just misses our bar of 5%. HSE06's gap of amorphous InGaZnO₄ is 21% under measured ones, and DD-PBE0's and HISS's are 8 to 9% over."], "members": [{"member": "cell 1, site 112", "r²SCAN": 0.11, "HSE06": 0.07, "DD-PBE0": 0.07, "HISS": 0.16, "HSE06, relaxed": 0.07}, {"member": "cell 1, site 124", "note": "Its trapped form is shallow in r²SCAN.", "r²SCAN": -0.66, "HSE06": -0.74, "DD-PBE0": -0.72, "HISS": -0.68, "HSE06, relaxed": -0.74}, {"member": "cell 1, site 127", "r²SCAN": -0.45, "HSE06": -0.45, "DD-PBE0": -0.44, "HISS": -0.32, "HSE06, relaxed": -0.46}, {"member": "cell 1, site 95", "note": "Its trapped form is shallow in r²SCAN.", "r²SCAN": -0.5, "HSE06": -0.54, "DD-PBE0": -0.53, "HISS": -0.47, "HSE06, relaxed": -0.52}, {"member": "cell 2, site 106", "HSE06": 0.68, "DD-PBE0": 0.69, "HISS": 0.95, "HSE06, relaxed": 0.65}, {"member": "cell 2, site 159", "note": "Its trapped form is shallow in r²SCAN.", "r²SCAN": -0.86, "HSE06": -0.72, "DD-PBE0": -0.67, "HISS": -0.34, "HSE06, relaxed": -0.75}, {"member": "cell 2, site 160", "note": "Its trapped form is shallow in r²SCAN.", "r²SCAN": -0.58, "HSE06": -0.57, "DD-PBE0": -0.51, "HISS": -0.29, "HSE06, relaxed": -0.65}, {"member": "cell 2, site 72", "r²SCAN": -0.28, "HSE06": -0.46, "DD-PBE0": -0.44, "HISS": -0.36, "HSE06, relaxed": -0.45}, {"member": "cell 3, site 118", "note": "Its trapped form is shallow in r²SCAN.", "r²SCAN": -0.54, "HSE06": -0.43, "DD-PBE0": -0.41, "HISS": -0.15, "HSE06, relaxed": -0.44}, {"member": "cell 3, site 136", "note": "Its trapped form is shallow in r²SCAN.", "r²SCAN": -0.72, "HSE06": -0.45, "DD-PBE0": -0.34, "HISS": 0.14, "HSE06, relaxed": -0.48}, {"member": "cell 3, site 154", "r²SCAN": -0.75, "HSE06": -0.63, "DD-PBE0": -0.61, "HISS": -0.46, "HSE06, relaxed": -0.61}, {"member": "cell 3, site 71", "note": "Its trapped form is shallow in r²SCAN.", "HSE06": -0.21, "DD-PBE0": -0.16, "HISS": 0.06, "HSE06, relaxed": -0.24}, {"member": "cell 4, site 114", "r²SCAN": -0.52, "HSE06": -0.48, "DD-PBE0": -0.47, "HISS": -0.32, "HSE06, relaxed": -0.49}, {"member": "cell 4, site 144", "note": "Its trapped form is shallow in r²SCAN.", "r²SCAN": 0.06, "HSE06": 0.02, "DD-PBE0": 0.04, "HISS": 0.23, "HSE06, relaxed": 0.01}, {"member": "cell 4, site 160", "note": "Its trapped form is shallow in r²SCAN.", "r²SCAN": -0.53, "HSE06": -0.72, "DD-PBE0": -0.7, "HISS": -0.64, "HSE06, relaxed": -0.69}, {"member": "cell 4, site 93", "note": "Its trapped form is shallow in r²SCAN.", "r²SCAN": -0.55, "HSE06": -0.79, "DD-PBE0": -0.77, "HISS": -0.69, "HSE06, relaxed": -0.8}, {"member": "cell 5, site 107", "HSE06": -0.45, "DD-PBE0": -0.44, "HISS": -0.38, "HSE06, relaxed": -0.48}, {"member": "cell 5, site 117", "note": "Its trapped form is shallow in r²SCAN.", "r²SCAN": -0.6, "HSE06": -0.64, "DD-PBE0": -0.61, "HISS": -0.35, "HSE06, relaxed": -0.65}, {"member": "cell 5, site 126", "note": "Its trapped form is shallow in r²SCAN.", "r²SCAN": -0.51, "HISS": -0.82}, {"member": "cell 5, site 99", "r²SCAN": -0.79, "HSE06": -0.88, "DD-PBE0": -0.88, "HISS": -0.87, "HSE06, relaxed": -0.89}, {"member": "cell 6, site 152", "note": "Its trapped form is shallow in r²SCAN.", "r²SCAN": -0.61, "DD-PBE0": -0.68, "HISS": -0.57, "HSE06, relaxed": -0.73}, {"member": "cell 6, site 158", "r²SCAN": -0.73, "HSE06": -0.66, "DD-PBE0": -0.63, "HISS": -0.33, "HSE06, relaxed": -0.68}, {"member": "cell 6, site 71", "note": "Its trapped form is shallow in r²SCAN.", "r²SCAN": -0.76, "HSE06": -0.77, "DD-PBE0": -0.74, "HISS": -0.45, "HSE06, relaxed": -0.76}, {"member": "cell 6, site 84", "note": "Its trapped form is shallow in r²SCAN.", "r²SCAN": -0.05, "HSE06": 0.12, "DD-PBE0": 0.16, "HISS": 0.58, "HSE06, relaxed": 0.11}, {"member": "cell 7, site 113", "r²SCAN": -0.54, "HSE06": -0.6, "DD-PBE0": -0.58, "HISS": -0.45, "HSE06, relaxed": -0.6}, {"member": "cell 7, site 115", "note": "Its trapped form is shallow in r²SCAN.", "r²SCAN": -0.55, "HSE06": -0.67, "DD-PBE0": -0.65, "HISS": -0.6}, {"member": "cell 7, site 124", "note": "Its trapped form is shallow in r²SCAN.", "r²SCAN": 0.1, "HSE06": 0.09, "DD-PBE0": 0.14, "HISS": 0.35, "HSE06, relaxed": 0.04}, {"member": "cell 7, site 151", "note": "Its trapped form is shallow in r²SCAN.", "r²SCAN": -0.4, "HSE06": -0.37, "DD-PBE0": -0.36, "HSE06, relaxed": -0.39}, {"member": "cell 8, site 108", "note": "Its trapped form is shallow in r²SCAN.", "r²SCAN": -0.62, "HSE06": -0.68, "DD-PBE0": -0.65, "HISS": -0.5, "HSE06, relaxed": -0.69}, {"member": "cell 8, site 110", "note": "Its trapped form is shallow in r²SCAN.", "r²SCAN": -0.85, "HSE06": -0.98, "DD-PBE0": -0.95, "HISS": -0.73, "HSE06, relaxed": -1.02}, {"member": "cell 8, site 123", "r²SCAN": -0.44, "HSE06": -0.54, "DD-PBE0": -0.53, "HISS": -0.45, "HSE06, relaxed": -0.53}, {"member": "cell 8, site 148", "HSE06": -0.8, "DD-PBE0": -0.8, "HISS": -0.78}]}, {"quantity": "the barrier of the lowest hop found at charge +1 (the proton moves to another O), in eV"}, {"quantity": "the barrier of the lowest hop found at charge −1 (H moves among the metals), in eV"}, {"quantity": "the barrier of the lowest hop found at charge −1 (from H on metal to a hydroxyl), in eV"}]}